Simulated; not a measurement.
{"formula": "Ca3Rh4Al12", "space_group": "P6_3/mmc", "property": "surface energy and work function", "of": {"face": "(0 0 0 1)", "terminations": ["3 Al, with Rh4Al2 at 0.75 Å beneath it as cut", "Ca3Al4, with 3 Al at 1.62 Å beneath it as cut"]}, "method": {"name": "r²SCAN on a slab", "program": "dft", "known_error": "In our r²SCAN tests, work functions were 0.2 eV too low on average and up to 0.7 (37 faces of 16 crystals), and five elements' mean surface energies within 21% of measurement; compounds' are untested."}, "notes": ["The surface stress is rough: in our test on one face of a metal, it went from 0.8 to 1.9 N/m with the mesh and the thickness.", "The cut breaks 22.3 Al–Al (2.80 to 3.24 Å), 17.8 Ca–Al (3.17 to 3.21 Å), 8.9 Ca–Rh (3.35 Å) and 5.9 Rh–Al (2.38 to 2.55 Å) bonds per nm², for the two new faces together.", "The slab's two sides differ, so its energy and stress are their means, and any pair of numbers is in the order of the terminations.", "The slab is bare and stoichiometric. A learned potential (PET-OMat) chose its cut and starting positions, from which r²SCAN relaxed it, with its middle held. A reconstruction may have been missed, and no other thickness was tried."], "structure": {"cell": {"a": 8.819, "c": 9.505}, "sites": [["Ca", "6h", 0.1938, 0.3876, 0.25], ["Rh", "2a", 0, 0, 0], ["Rh", "6g", 0.5, 0, 0], ["Al", "2b", 0, 0, 0.25], ["Al", "4f", "1/3", "2/3", -0.0023], ["Al", "6h", 0.5612, 0.1224, 0.25], ["Al", "12k", 0.1619, 0.3238, 0.5793]], "relaxed_in": "r²SCAN", "starting_structure": "a measured one from the Crystallography Open Database", "slab": {"atoms": 76, "thickness_A": 19.0, "surface_cell": {"a": 8.82, "b": 8.82, "gamma": 120.0}}}, "values": {"mean_surface_energy_J_per_m2": 1.47, "work_function_eV": [4.46, 3.68], "mean_tensile_surface_stress_averaged_over_directions_N_per_m": 1.1, "outer_atoms_move_out_from_slab_middle_A": [{"Al": -0.13}, {"Ca": 0.13, "Al": 0.0}]}, "ground_state": {"method": "r²SCAN", "program": "dft", "energy_above_hull_meV_per_atom": 0, "magnetic_order": "none"}, "run_times": {"this_property": ["The learned potential PET-OMat, first guess at the structure, which DFT may not use (38 atoms): 9 s on 4 vCPUs (AMD EPYC).", "The learned potential PET-OMat, screening and relaxations of candidate slabs, 4 runs: from 82 s (at most 112 atoms, 1 face) to 5.1 min (at most 200 atoms, 9 faces) on 16 vCPUs (AMD EPYC), summing to 9.8 min.", "r²SCAN relaxation in a fixed cell, 5 runs (76 atoms, cell with vacuum, 5 steps): from 72 s (20 k-points) to 2.0 min (15 k-points) on 16 vCPUs, summing to 8.5 min.", "r²SCAN single point, 8 runs: from 21 s (38 atoms, 7×7×7 k-mesh) to 2.6 min (76 atoms, 49 k-points, cell with vacuum) on 16 vCPUs (AMD EPYC), summing to 11 min.", "Together these used 7.8 vCPU-hours.", "These runs were for 5 cuts of its faces together."]}}